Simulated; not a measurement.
{"formula": "Bi4GeS7", "space_group": "P-3m1", "property": "Bader charges", "method": {"name": "r²SCAN+rVV10, with Bader's analysis of the density", "program": "our DFT code", "known_error": "In our tests on over 100 crystals, our DFT code's and VASP's mean charges of an element differed by 0.01 e in the median, and by about 0.3 e at most, in perchlorates, where our DFT code's match a calculation with all the electrons."}, "notes": ["Sites are numbered by element in the order of the structure's list, and are given only where an element's atoms differ by 0.05 e or more.", "A Bader charge is not an oxidation state: in a salt it's usually smaller, and in an alloy it also counts how the atoms share the space.", "Our own script averages the atoms' charges, and gives any maximum of the density on a bond between two like atoms of a non-metal or metalloid to those atoms.", "The values leave out spin–orbit coupling.", "The remaining notes are on the crystal's structure and ground state.", "The ground state's two gaps alone don't show whether spin–orbit coupling has inverted the bands.", "Without spin–orbit coupling, the gap in r²SCAN+rVV10 of a compound of Pb, Bi or Po can be far wider than the real one, as it is in PbTe and Bi₂Te₃.", "With spin–orbit coupling a gap in r²SCAN+rVV10 is usually too narrow, unless the bands are inverted, so it needn't be nearer the real one than the gap without."], "values": {"mean_charges_e": {"Bi": 1.31, "Ge": 0.91, "S": -0.88}, "charges_of_unlike_sites_e": {"S1": -1.03, "S2": -0.8, "S3": -0.8, "S4": -0.96}, "mean_basin_volumes_Å3": {"Bi": 22.2, "Ge": 17.1, "S": 27.8}}, "structure": {"cell": {"a": 3.984, "c": 21.875}, "sites": [["Bi", "2d", "1/3", "2/3", 0.1546], ["Bi", "2d", "1/3", "2/3", 0.4142], ["Ge", "1a", 0, 0, 0], ["S", "1b", 0, 0, 0.5], ["S", "2c", 0, 0, 0.2208], ["S", "2d", "1/3", "2/3", 0.652], ["S", "2d", "1/3", "2/3", 0.9321]], "relaxed_in": "r²SCAN+rVV10", "starting_structure": "a calculated one, made by putting other elements into a structure from the Materials Project or the Crystallography Open Database and relaxing it with the learned potential PET-OMat"}, "ground_state": {"method": "r²SCAN+rVV10", "program": "our DFT code", "energy_above_hull_meV_per_atom": 55, "magnetic_order": "none"}, "run_times": {"this_property": ["Our DFT code, r²SCAN+rVV10 single point with Bader charges (12 atoms, 200 k-points): 26 s on 4 vCPUs (AMD EPYC)."]}}